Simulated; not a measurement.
{"formula": "V6Ga5", "space_group": "P6_3/mmc", "property": "electric field gradients and quadrupole couplings", "method": {"name": "r²SCAN", "program": "dft", "known_error": "In our tests on 74 crystals, none a known magnet or with a U, 83 quadrupole couplings lay typically 10% from the measured ones, but small ones can be far off, and in four salts with nearly degenerate d orbitals Fe's Mössbauer splittings were mostly 1.6 to 3 times too large."}, "notes": ["The gradients are for atoms at rest. Vzz is the tensor's principal value of largest size. A coupling is the size of eQVzz/h, for the isotope's tabulated quadrupole moment Q (Stone, IAEA, INDC(NDS)-0833, 2021). A site's number counts its element's sites in the structure's order.", "The remaining notes are on the crystal's structure and ground state.", "r²SCAN can give a metal moments that are too large, or that the real one lacks, and can choose the wrong order."], "caution": "Some of these results are doubtful; see the notes after them.", "structure": {"cell": {"a": 8.443, "c": 5.105}, "sites": [["V", "6g", 0.5, 0, 0], ["V", "6h", 0.1565, 0.313, 0.25], ["Ga", "2a", 0, 0, 0], ["Ga", "2c", "1/3", "2/3", 0.25], ["Ga", "6h", 0.7964, 0.5928, 0.25]], "relaxed_in": "r²SCAN", "starting_structure": "a calculated one from the Materials Project"}, "values": {"sites": {"V1": {"Vzz_1e21_V_per_m2": 6.46, "asymmetry": 0.39, "isotope": "51V", "quadrupole_coupling_size_MHz": 8.13, "highest_NQR_line_MHz": 1.72}, "V2": {"Vzz_1e21_V_per_m2": 1.33, "asymmetry": 0.67, "isotope": "51V", "quadrupole_coupling_size_MHz": 1.67, "highest_NQR_line_MHz": 0.34}, "Ga1": {"Vzz_1e21_V_per_m2": 2.21, "asymmetry": 0.0, "Vzz_axis": "along c (towards a neighbouring Ga)", "isotope": "69Ga", "quadrupole_coupling_size_MHz": 9.14, "highest_NQR_line_MHz": 4.57}, "Ga2": {"Vzz_1e21_V_per_m2": 13.7, "asymmetry": 0.0, "Vzz_axis": "along c", "isotope": "69Ga", "quadrupole_coupling_size_MHz": 56.5, "highest_NQR_line_MHz": 28.2}, "Ga3": {"Vzz_1e21_V_per_m2": 13.7, "asymmetry": 0.66, "Vzz_axis": "at right angles to c", "isotope": "69Ga", "quadrupole_coupling_size_MHz": 56.5, "highest_NQR_line_MHz": 30.2}}}, "ground_state": {"method": "r²SCAN", "program": "dft", "energy_above_hull_meV_per_atom": 32, "magnetic_order": "ferrimagnetic", "kind_of_order_is_decided_in_this_method": false}, "notes_on_the_results": {"notes": ["By Löwdin's projections, Ga1's p orbital along the axis of Vzz holds 0.76 electrons, and the two across it 0.85 each on average; Ga2's p orbital along the axis of Vzz holds 0.62 electrons, and the two across it 0.93 each on average; Ga3's p orbital along the axis of Vzz holds 0.66 electrons, and the two across it 0.95 each on average. These counts move charge from anions to cations, so they compare only between sites with like neighbours, and to about 0.03 electron. In our tests such counts followed large changes of a gradient, but not always those of about 10%.", "At V1 and V2, a coarser mesh of k-points may change the gradient by up to a quarter, or by 0.04 × 10²¹ V/m² where it is small.", "The gradients are those of the magnetic state, whose order, uneven filling of the orbitals or slight distortion can give a site a gradient or an asymmetry that the structure's symmetry forbids. Where it makes a site's atoms differ, the largest is given. Vzz runs from −0.79 to +1.33 at V2. An NQR line leaves out the hyperfine field of that order, which would split it.", "The remaining notes are on the crystal's structure and ground state.", "The magnetic order is undecided, since the lowest states are too close to rank with confidence.", "In its magnetic order, a distortion shifts atoms by up to 0.01 Å, which is averaged out in the structure that is given."]}, "run_times": {"this_property": ["r²SCAN single point with electric field gradients, 2 runs (22 atoms, spin-polarised): 2.2 min (360 k-points) and 3.6 min (832 k-points) on 16 vCPUs (AMD EPYC).", "r²SCAN single point (22 atoms, 360 k-points, spin-polarised): 2.5 min on 16 vCPUs (AMD EPYC).", "Together these used 2.2 vCPU-hours."]}}